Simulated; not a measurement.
{"material": "amorphous Al₅₅Hf₄₅ oxynitride with 46% N", "nominal_atomic_percent": {"Al": 22.89, "Hf": 18.73, "N": 26.85, "O": 31.52}, "how_its_cells_were_made": "The learned potential PET-MAD-S 1.6 cooled 6 melts of about 101 atoms (starting temperature 3600 to 4500 K) at 80 to 98 K/ps, with its pressure corrected to DFT's, to 45% of their starting temperature, and then to 300 K in a few ps. VASP, in r²SCAN+rVV10 without spin, then relaxed each glass's atoms and volume at 0 K. Springs kept the hot anions from pairing. So fast a quench leaves more disorder than a real glass has, and the composition may really crystallise or unmix.", "cell": "Number 6 of 6. One cell's values scatter about the glass's.", "atoms_in_the_cell": {"Al": 23, "Hf": 19, "N": 27, "O": 32}, "structure": {"method": "A learned potential's quench, last relaxed in r²SCAN+rVV10 by our DFT code.", "cubic_cell_side_angstrom": 10.712, "positions_angstrom": {"Al": [[7.9, 0.61, 9.83], [9.49, 7.57, 6.73], [5.8, 6.68, 2.93], [1.02, 3.62, 2.84], [3.93, 5.72, 8.72], [2.0, 6.88, 7.0], [3.73, 8.74, 8.56], [2.26, 2.36, 0.57], [5.54, 3.17, 10.47], [3.59, 4.92, 1.4], [2.87, 3.32, 4.83], [2.72, 6.27, 4.03], [8.66, 2.72, 6.86], [7.53, 5.4, 5.14], [7.11, 6.13, 0.14], [0.15, 2.31, 9.3], [9.16, 5.55, 2.53], [4.25, 2.74, 7.62], [5.65, 3.8, 3.02], [5.43, 1.7, 4.61], [7.29, 9.07, 1.37], [6.99, 1.2, 1.89], [7.48, 8.58, 8.6]], "Hf": [[4.8, 9.64, 3.53], [9.6, 10.55, 7.11], [0.72, 8.04, 1.7], [8.42, 3.54, 10.26], [1.39, 5.07, 10.1], [3.25, 0.17, 6.05], [0.5, 8.47, 9.31], [6.24, 0.04, 7.37], [0.6, 8.96, 4.69], [5.13, 7.55, 6.14], [6.81, 5.36, 8.02], [0.8, 1.94, 6.15], [10.1, 0.28, 1.2], [8.67, 2.48, 3.89], [10.57, 5.18, 5.21], [7.62, 9.16, 4.68], [4.16, 7.62, 0.8], [2.24, 0.52, 2.73], [4.82, 0.4, 10.42]], "N": [[3.6, 5.87, 10.54], [4.62, 2.06, 9.29], [6.0, 7.96, 4.16], [6.84, 8.84, 6.8], [0.52, 9.89, 2.79], [9.4, 8.73, 8.27], [4.01, 6.21, 2.65], [6.84, 1.87, 0.19], [1.3, 10.63, 5.58], [4.75, 7.24, 8.15], [1.97, 4.1, 1.32], [9.46, 1.64, 10.32], [6.51, 4.65, 9.99], [6.54, 10.06, 9.32], [3.91, 0.68, 4.1], [0.85, 6.95, 10.59], [9.49, 9.07, 5.53], [1.73, 4.72, 4.34], [2.77, 2.42, 6.47], [6.64, 2.31, 3.3], [9.94, 3.95, 3.18], [2.02, 8.44, 8.02], [0.23, 1.18, 7.87], [0.4, 6.93, 6.1], [8.05, 1.04, 7.71], [6.26, 7.43, 1.19], [3.41, 1.05, 1.11]], "O": [[3.94, 9.11, 5.35], [3.91, 9.17, 10.27], [6.67, 5.21, 3.41], [1.7, 2.25, 3.85], [4.19, 10.31, 7.82], [10.34, 3.65, 6.48], [8.92, 6.07, 4.25], [3.24, 6.65, 5.7], [8.71, 1.08, 2.45], [4.81, 4.42, 7.87], [8.36, 5.12, 0.99], [8.19, 9.08, 2.84], [7.47, 6.94, 9.29], [6.08, 5.77, 6.05], [8.08, 3.74, 8.2], [9.43, 1.46, 5.45], [7.86, 3.63, 5.47], [0.58, 9.65, 0.16], [4.52, 3.4, 4.31], [3.42, 9.02, 2.24], [6.44, 0.06, 4.78], [9.85, 7.07, 2.06], [5.27, 1.7, 6.43], [4.93, 3.77, 1.4], [1.52, 7.45, 3.49], [0.86, 1.67, 1.53], [8.45, 6.11, 6.74], [8.44, 9.98, 0.36], [10.32, 4.11, 9.68], [6.03, 10.36, 1.77], [2.2, 5.52, 8.21], [1.78, 2.81, 9.68]]}}, "density": {"method": "The volume that VASP's r²SCAN+rVV10 gave after the learned potential's quench.", "known_error": "It was 4% from the measured density (root mean square) in 45 oxide glasses and dense films.", "g_per_cm3": 6.62}, "thermal_conductivity": {"method": "Calculated by the harmonic theory of Allen and Feldman, in r²SCAN+rVV10 without spin, by our plane-wave PAW DFT code. That relaxed the cell's atoms again at its volume, to 0.003 eV/Å, and found its force constants by perturbation theory, at 500 eV and Γ. They were interpolated to 4×4×4 wavevectors, with the long-ranged forces of the Born charges. A mode's diffusivity sums its couplings to the others by the heat flux, and we gave that sum's delta function a Gaussian's standard deviation of 1.4 meV, which is four spacings of the lower half of the modes. The modes have Bose–Einstein statistics, and the structure is frozen at every temperature. Anharmonicity, the long free paths of sound waves, any electrons' heat and a film's interfaces are left out.", "known_error": "It usually reads low, and it failed its check on films. For about 55 bulk oxide glasses at room temperature, it gave a median 0.8 of the measured value, and 0.65 to 1.1 for eight in ten. About a quarter of those were measured as diffusivities, which we multiplied by our own heat capacities. For 19 oxide and nitride films the median was 0.8 too, but that range was 0.5 to 1.6, and it predicted the changes between one laboratory's films no better than assuming none. In–Zn and In–Ga–Zn oxides read 0.45 to 0.75, and no oxide of Hf or Zr could be checked. Other temperatures are nearly unchecked, and the cold values can be much lower still, as Si₃N₄'s was at 100 K.", "at_300_k_w_per_m_k": 0.775, "along_x_y_and_z_at_300_k_w_per_m_k": [0.77, 0.766, 0.79], "by_temperature_w_per_m_k": {"100 K": 0.324, "150 K": 0.479, "200 K": 0.605, "250 K": 0.702, "300 K": 0.775, "400 K": 0.871, "500 K": 0.928, "600 K": 0.962}}, "dielectric_response": {"method": "Perturbation theory in r²SCAN+rVV10 by our DFT code, on a shifted 2×2×2 mesh, with the ions' part from the harmonic modes at Γ. One soft mode can dominate that part in a cell.", "known_error": "These weren't themselves checked against measurements. In 356 oxide cells both constants were a median 2% above those of a method in VASP, whose static constant erred by about 25% against measured oxides. That one was 1.6 to 1.8 times too high for five of nine films with much La or Zr, and only 0.4 to 0.6 of the four highest measured constants, those of Nb₂O₅, SrTa₂O₆, LaLuO₃ and a bismuth borate.", "electronic_dielectric_constant": 4.58, "static_dielectric_constant": 15.5, "mean_born_charges_e": {"Al": 2.79, "Hf": 4.52, "N": -2.8, "O": -2.32}}, "run_times": ["r²SCAN+rVV10 relaxation, perturbation theory with a field and Allen–Feldman sums in our DFT code (101 atoms): 610 s on 16 vCPUs (AMD EPYC)."]}